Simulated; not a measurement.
{"formula": "Zr9C2N4", "space_group": "P-3c1", "property": "orbital make-up of the electronic states", "method": {"name": "r²SCAN, with Löwdin's projections of the states", "program": "our DFT code", "known_error": "In our tests on 61 crystals, our DFT code and VASP agreed within 0.05 eV on a centre and 1 point on a share nine times in ten, but another choice of orbitals often changes a share by 10 to 60% of itself, and typically moves a centre by 0.1 eV, or by 0.3 for an early metal's d and 0.7 for a metal's p."}, "notes": ["Our DFT code projects the states on free atoms' orbitals, made orthogonal by Löwdin's method, and our own script averages over energy, so counts and shares are approximate."], "caution": "The crystal's structure or ground state is in some doubt; see the notes after the results.", "values": {"filled_shells": null, "shares_at_the_fermi_level_percent": null}, "structure": {"cell": {"a": 5.683, "c": 15.853}, "sites": [["Zr", "6f", 0.3276, 0, 0.25], ["Zr", "12g", 0.0087, 0.3456, 0.9165], ["C", "4c", 0, 0, 0.1603], ["N", "4d", "1/3", "2/3", 0.0056], ["N", "4d", "1/3", "2/3", 0.3288]], "relaxed_in": "r²SCAN", "starting_structure": "a calculated one from the Alexandria database"}, "ground_state": {"method": "r²SCAN", "program": "our DFT code", "energy_above_hull_meV_per_atom": 103, "magnetic_order": "ferromagnetic", "kind_of_order_is_decided_in_this_method": false}, "notes_on_the_results": {"notes": ["A run for this analysis departs from the ground state's: a moment differs by 0.35 μB. So one of the two isn't converged, or they are in different states. For that reason its figures, which follow, don't count as the crystal's values. Filled states per atom, of the shells that this analysis covers, with their centre, and in brackets their mean energies around the 10% and the 90% mark: Zr 4d, 2.7 electrons at −2.36 eV (−5.66 to −0.28); C 2p, 3.3 electrons at −3.03 eV (−4.51 to −1.77); N 2p, 4.1 electrons at −4.49 eV (−5.59 to −2.85). Energies are from the Fermi level, and states are counted down to −12 eV. A shell may have gaps between its marks, and a little weight in a distant band can pull either one far out.", "A run for this analysis departs from the ground state's: a moment differs by 0.35 μB. So one of the two isn't converged, or they are in different states. For that reason its figures, which follow, don't count as the crystal's values. States at the Fermi level, per eV and per atom of each element: Zr 4d 0.990, C 2p 0.219 and N 2p 0.122. So the states there are 82% Zr 4d, 4% C 2p, 4% N 2p and 10% in other orbitals. All the states, of both spins, per eV and atom: 0.725 at the Fermi level. Below it they average 0.727 over 0.3 eV and 0.619 over 1.5 eV, and above it 0.483 and 0.377. Within 1.5 eV of the Fermi level, and averaged over about 0.1 eV, that density is highest (0.85) at −0.95 eV, and stays above half of that from −1.33 to +0.18 eV. It is lowest (0.19) at the upper end of that range.", "The remaining notes are on the crystal's structure and ground state.", "DFT often gives a metal weak moments that the real one lacks, so this one's may not be real."]}, "run_times": {"this_property": ["Our DFT code, r²SCAN single point with density of states, 2 runs (30 atoms, 980-point k-mesh for the density of states, spin-polarised): 2.2 min (147 k-points) and 3.5 min (484 k-points) on 16 vCPUs (AMD EPYC)."]}}